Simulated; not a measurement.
{"formula": "Na4Cu(P3O9)2·4H2O", "space_group": "P-1", "property": "Bader charges", "method": {"name": "r²SCAN+U (U = 3 eV on Cu), with Bader's analysis of the density", "program": "our DFT code", "known_error": "In our tests on over 100 crystals, our DFT code's and VASP's mean charges of an element differed by 0.01 e in the median, and by about 0.3 e at most, in perchlorates, where our DFT code's match a calculation with all the electrons."}, "notes": ["Sites are numbered by element in the order of the structure's list, and are given only where an element's atoms differ by 0.05 e or more.", "A Bader charge is not an oxidation state: in a salt it's usually smaller, and in an alloy it also counts how the atoms share the space.", "Our own script averages the atoms' charges, and gives any maximum of the density on a bond between two like atoms of a non-metal or metalloid to those atoms.", "The remaining notes are on the crystal's structure and ground state.", "In our tests on ten oxides and oxychlorides of divalent Cu, the gap in r²SCAN with a U missed measured ones by 0.4 eV on average, and was from 1.0 too narrow to 0.4 too wide.", "r²SCAN+U can choose the wrong magnetic order, or give one to a crystal that really has none."], "caution": "The crystal's structure or ground state is in some doubt; see the notes after the results.", "values": {"mean_charges_e": {"Na": 0.91, "Cu": 1.38, "H": 0.63, "P": 3.85, "O": -1.51}, "charges_of_unlike_sites_e": {"O1": -1.24, "O2": -1.51, "O3": -1.24, "O4": -1.56, "O5": -1.57, "O6": -1.61, "O7": -1.54, "O8": -1.54, "O9": -1.6, "O10": -1.61, "O11": -1.56}, "mean_basin_volumes_Å3": {"Na": 8.7, "Cu": 9.1, "H": 1.8, "P": 2.9, "O": 16.6}}, "structure": {"cell": {"a": 7.038, "b": 7.82, "c": 8.345, "alpha": 85.16, "beta": 77.88, "gamma": 82.32}, "sites": [["Na", "2i", 0.102, 0.3203, 0.5893], ["Na", "2i", 0.3471, 0.422, 0.2022], ["Cu", "1a", 0, 0, 0], ["H", "2i", 0.042, 0.5866, 0.8347], ["H", "2i", 0.0516, 0.3932, 0.892], ["H", "2i", 0.2457, 0.788, 0.8084], ["H", "2i", 0.2622, 0.7525, 0.9917], ["P", "2i", 0.2122, 0.0154, 0.2949], ["P", "2i", 0.3436, 0.7122, 0.488], ["P", "2i", 0.442, 0.2084, 0.8402], ["O", "2i", 0.013, 0.5184, 0.174], ["O", "2i", 0.0708, 0.9343, 0.2213], ["O", "2i", 0.166, 0.7914, 0.9213], ["O", "2i", 0.1746, 0.2001, 0.3296], ["O", "2i", 0.2257, 0.5848, 0.4452], ["O", "2i", 0.236, 0.906, 0.4628], ["O", "2i", 0.2347, 0.1844, 0.9067], ["O", "2i", 0.3998, 0.6993, 0.6504], ["O", "2i", 0.4296, 0.9778, 0.1836], ["O", "2i", 0.4562, 0.2799, 0.6502], ["O", "2i", 0.4617, 0.6785, 0.0734]], "relaxed_in": "r²SCAN+U (U = 3 eV on Cu)", "starting_structure": "a measured one from the Crystallography Open Database"}, "ground_state": {"method": "r²SCAN+U", "program": "our DFT code", "energy_above_hull_meV_per_atom": 24, "magnetic_order": "ferromagnetic", "kind_of_order_is_decided_in_this_method": false}, "notes_on_the_results": {"notes": ["The remaining notes are on the crystal's structure and ground state.", "The magnetic order is undecided, since the lowest states are too close to rank with confidence. The spins lie 7.0 Å or more apart and hardly couple, so they would be paramagnetic at all but the lowest temperatures."]}, "run_times": {"this_property": ["Our DFT code, r²SCAN+U single point with Bader charges (41 atoms, 96 k-points, spin-polarised): 2.5 min on 16 vCPUs (AMD EPYC)."]}}